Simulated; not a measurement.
{"material": "LaScO₃/PbSnO₃ on PrScO₃(001)", "family": "junctions of perovskite oxides", "design": {"substrate": "PrScO3", "face": "001", "first": "LaScO3", "second": "PbSnO3"}, "junction": "LaScO₃/PbSnO₃ on PrScO₃(001)", "structure": "perovskite", "substrate": "PrScO₃", "face": "(001)", "method": {"program": "dft", "version": "0.2.0 for most permittivities and relaxations of superlattices", "settings": "PAW at 520 eV. Each layer is relaxed in r²SCAN as a strained bulk crystal. Its band edges are those of a dielectric-dependent hybrid, which is PBE0 with its share of exact exchange set once to the inverse of the layer's electronic permittivity in r²SCAN. r²SCAN adds the shifts from a finer k-mesh and from spin–orbit coupling. The potentials at the atoms of an r²SCAN superlattice line up the two layers, whose middles are held while the interfaces relax, and the barriers are the mean of its two interfaces'."}, "check_against_measurements": {"summary": "The barrier for holes was compared with five measured junctions (Schafranek et al., 2011; Treske et al., 2015; Baniecki et al., 2017; Kim et al., 2019; Hoffmann et al., 2026), which are too few for a verdict. Two of the five are photoemission values that their authors think 0.3 and 0.4 eV too small, and two more junctions were left out since laboratories disagree. Its mean error was 0.58 eV in a value, more than the measured values' mean size of 0.34 eV, and 0.43 eV in a change between two junctions, which beats predicting no change (0.73 eV) only through one of the five. Two barriers calculated as 1.1 eV were measured as 0.16 and 0.30 eV, and one calculated as −0.54 eV as 0.15 eV. HSE06, which hadn't been chosen beforehand, did better on the same five, with 0.37 eV in a value and 0.16 eV in a change. The barrier for electrons did worse than predicting no change, with a mean error of 1.2 eV on six junctions, whose values were derived from valence offsets and gaps, or from tunnelling fits that their authors call underestimates (Kim et al., 2017 and 2019; Cho et al., 2021). Alloys and the gaps are unchecked.", "properties": {"barrier for holes": {"bar": "missed, with too few cases, an error in a change of 0.43 eV, against a bar of 0.35 and 0.73 for predicting no change, and an error in a value of 0.58 eV, against a bar of 0.17", "least_change_taken_as_resolved": "0.75 eV"}}, "failed": {"barrier for electrons": "an error in a change of 0.83 eV, against a bar of 0.13 and 0.27 for predicting no change"}}, "warnings": "An alloy is one small ordered cell, the interfaces are undoped, and the atoms don't vibrate. Whether a layer could be grown, or would relax its strain, separate or take another structure, is untested. Each bulk layer keeps a centre of inversion, so a ferroelectric is calculated unpolarised. The superlattice's free planes can polarise. In five junctions with a titanate, barring their moves in the plane changed the r²SCAN line-up by up to 0.05 eV. Relaxed in the DFT code's r²SCAN, eleven alloys' lattice constants lay from 0.1% below to 0.8% above the interpolated ones, so an alloy's strains can be out by that much. Two B cations in equal amounts are in rock-salt order, whose gap may be far from a random alloy's. The layers share an AO plane at one interface and a BO₂ plane at the other, and the barriers are the mean of the two. Those planes leave no charge even where the cations' valences differ, so any electron gas is left out.", "definitions": "The barrier for electrons is the second layer's conduction edge less the first's, and that for holes is the first's valence edge less the second's. Of the four methods, the last is the result, and the only one that the check against measurements speaks of. The substrate only sets the lattice in the plane. Strain is positive under tension, against a lattice that in an alloy is interpolated linearly between calculated ones.", "barriers_from_the_first_layer_into_the_second_eV": {"r²SCAN": {"electrons": -1.859, "holes": -0.373}, "HSE06": {"electrons": -2.357, "holes": -0.528}, "dielectric-dependent hybrid": {"electrons": -2.44, "holes": -0.697}, "that hybrid with spin–orbit coupling": {"electrons": -2.479, "holes": -0.675}}, "calculated_alignment": "straddling (type I)", "layers": [{"material": "LaScO₃", "is_an_ordered_model_of_an_alloy": false, "strains_along_the_cell_vectors_in_the_plane_percent": [-0.44, -0.44], "principal_strains_in_the_plane_percent": [-0.44, -0.44], "strain_along_the_growth_percent": 0.24, "mean_bonds_A": {"Sc–O": 2.1}, "mean_B_O_B_angles_degrees": {"in the plane": 149.2, "across the plane": 148.1}, "electronic_permittivity_r2scan": 4.64, "share_of_exact_exchange": 0.216, "orbitals_of_the_edges_r2scan": {"valence": {"O 2p": 0.96, "La 5p": 0.011, "La 5d": 0.019, "La 4f": 0.006}, "conduction": {"O 2p": 0.023, "Sc 3d": 0.63, "La 5d": 0.101, "La 4f": 0.246}}, "gap_eV": {"r²SCAN": 4.45, "HSE06": 5.788, "dielectric-dependent hybrid": 6.184, "that hybrid with spin–orbit coupling": 6.182}, "structure_before_relaxing_A": {"symbols": ["O", "O", "O", "O", "O", "O", "O", "O", "O", "O", "O", "O", "Sc", "Sc", "Sc", "Sc", "La", "La", "La", "La"], "cell": [[5.708, 0.0, 0.0], [0.0, 5.708, 0.0], [0.0, 0.0, 8.128286]], "positions": [[1.2843, 1.5697, -0.203224], [4.1383, 1.2843, 0.203224], [1.5697, 4.4237, -0.203224], [4.4237, 4.1383, 0.203224], [0.285376, 0.0, 2.032071], [2.568624, 2.854, 2.032071], [1.2843, 1.5697, 4.267367], [4.1383, 1.2843, 3.860918], [1.5697, 4.4237, 4.267367], [4.4237, 4.1383, 3.860918], [-0.285376, 0.0, 6.096214], [3.139376, 2.854, 6.096214], [0.0, 0.0, 0.0], [2.854, 2.854, 0.0], [0.0, 0.0, 4.064143], [2.854, 2.854, 4.064143], [2.854, 0.0, 2.032071], [0.0, 2.854, 2.032071], [2.854, 0.0, 6.096214], [0.0, 2.854, 6.096214]]}, "structure_after_relaxing_A": {"symbols": ["O", "O", "O", "O", "O", "O", "O", "O", "O", "O", "O", "O", "Sc", "Sc", "Sc", "Sc", "La", "La", "La", "La"], "cell": [[5.708, 0.0, 0.0], [0.0, 5.708, 0.0], [0.0, 0.0, 8.126679]], "positions": [[1.174889, 1.684904, 7.70245], [4.028889, 1.169096, 0.424229], [1.679111, 4.538904, 7.70245], [4.533111, 4.023096, 0.424229], [0.555713, 0.16863, 2.03167], [2.298287, 3.02263, 2.03167], [1.174889, 1.684904, 4.487568], [4.028889, 1.169096, 3.639111], [1.679111, 4.538904, 4.487568], [4.533111, 4.023096, 3.639111], [5.152287, -0.16863, 6.095009], [3.409713, 2.68537, 6.095009], [0.0, -0.0, -0.0], [2.854, 2.854, -0.0], [0.0, -0.0, 4.063339], [2.854, 2.854, 4.063339], [2.910232, -0.225683, 2.03167], [-0.056232, 2.628317, 2.03167], [2.797768, 0.225683, 6.095009], [0.056232, 3.079683, 6.095009]]}}, {"material": "PbSnO₃", "is_an_ordered_model_of_an_alloy": false, "strains_along_the_cell_vectors_in_the_plane_percent": [-0.89, -0.89], "principal_strains_in_the_plane_percent": [-0.89, -0.89], "strain_along_the_growth_percent": 0.91, "mean_bonds_A": {"Sn–O": 2.063}, "mean_B_O_B_angles_degrees": {"in the plane": 158.8, "across the plane": 161.3}, "electronic_permittivity_r2scan": 5.58, "share_of_exact_exchange": 0.179, "orbitals_of_the_edges_r2scan": {"valence": {"O 2p": 0.786, "Pb 6s": 0.202, "Pb 6p": 0.005}, "conduction": {"O 2s": 0.126, "O 2p": 0.258, "Sn 5s": 0.563, "Pb 6s": 0.046, "Pb 6p": 0.008}}, "gap_eV": {"r²SCAN": 2.218, "HSE06": 2.903, "dielectric-dependent hybrid": 3.047, "that hybrid with spin–orbit coupling": 3.028}, "structure_before_relaxing_A": {"symbols": ["O", "O", "O", "O", "O", "O", "O", "O", "O", "O", "O", "O", "Sn", "Sn", "Sn", "Sn", "Pb", "Pb", "Pb", "Pb"], "cell": [[5.708, 0.0, 0.0], [0.0, 5.708, 0.0], [0.0, 0.0, 8.187581]], "positions": [[1.2843, 1.5697, -0.204701], [4.1383, 1.2843, 0.204701], [1.5697, 4.4237, -0.204701], [4.4237, 4.1383, 0.204701], [0.285384, 0.0, 2.046895], [2.568616, 2.854, 2.046895], [1.2843, 1.5697, 4.298492], [4.1383, 1.2843, 3.88909], [1.5697, 4.4237, 4.298492], [4.4237, 4.1383, 3.88909], [-0.285384, 0.0, 6.140686], [3.139384, 2.854, 6.140686], [0.0, 0.0, 0.0], [2.854, 2.854, 0.0], [0.0, 0.0, 4.093791], [2.854, 2.854, 4.093791], [2.854, 0.0, 2.046895], [0.0, 2.854, 2.046895], [2.854, 0.0, 6.140686], [0.0, 2.854, 6.140686]]}, "structure_after_relaxing_A": {"symbols": ["O", "O", "O", "O", "O", "O", "O", "O", "O", "O", "O", "O", "Sn", "Sn", "Sn", "Sn", "Pb", "Pb", "Pb", "Pb"], "cell": [[5.708, 0.0, 0.0], [0.0, 5.708, 0.0], [0.0, 0.0, 8.217787]], "positions": [[1.217461, 1.633133, 7.981324], [4.071461, 1.220867, 0.236463], [1.636539, 4.487133, 7.981324], [4.490539, 4.074867, 0.236463], [0.335128, 0.040196, 2.054447], [2.518872, 2.894196, 2.054447], [1.217461, 1.633133, 4.345356], [4.071461, 1.220867, 3.872431], [1.636539, 4.487133, 4.345356], [4.490539, 4.074867, 3.872431], [5.372872, -0.040196, 6.16334], [3.189128, 2.813804, 6.16334], [0.0, -0.0, -0.0], [2.854, 2.854, -0.0], [0.0, -0.0, 4.108893], [2.854, 2.854, 4.108893], [2.858887, -0.097074, 2.054447], [-0.004887, 2.756926, 2.054447], [2.849113, 0.097074, 6.16334], [0.004887, 2.951074, 6.16334]]}}], "superlattice": {"thicknesses_A": {"LaScO₃": 22.3, "PbSnO₃": 26.7}, "atoms_held": [1, 3, 6, 8, 11, 14, 17, 20, 23, 26, 29, 31, 34, 36, 39, 42, 45, 48, 51, 53, 56, 59, 63, 66, 70, 73, 76, 79, 82, 85, 89, 92, 95, 98, 102, 105, 108, 111, 115, 118], "structure_before_relaxing_A": {"symbols": ["O", "O", "O", "O", "O", "O", "O", "O", "O", "O", "O", "O", "O", "O", "O", "O", "O", "O", "O", "O", "O", "O", "O", "O", "O", "O", "O", "O", "O", "O", "O", "O", "O", "Sc", "Sc", "Sc", "Sc", "Sc", "Sc", "Sc", "Sc", "Sc", "Sc", "Sc", "La", "La", "La", "La", "La", "La", "La", "La", "La", "La", "La", "O", "O", "O", "O", "O", "O", "O", "O", "O", "O", "O", "O", "O", "O", "O", "O", "O", "O", "O", "O", "O", "O", "O", "O", "O", "O", "O", "O", "O", "O", "O", "O", "O", "O", "O", "O", "O", "O", "O", "Sn", "Sn", "Sn", "Sn", "Sn", "Sn", "Sn", "Sn", "Sn", "Sn", "Sn", "Sn", "Sn", "Pb", "Pb", "Pb", "Pb", "Pb", "Pb", "Pb", "Pb", "Pb", "Pb", "Pb", "Pb", "Pb"], "cell": [[5.708, 0.0, 0.0], [0.0, 5.708, 0.0], [0.0, 0.0, 49.056175]], "positions": [[1.174889, 1.684904, 48.631946], [1.174889, 1.684904, 7.70245], [1.174889, 1.684904, 15.829129], [4.028889, 1.169096, 8.550908], [4.028889, 1.169096, 16.677587], [1.679111, 4.538904, 48.631946], [1.679111, 4.538904, 7.70245], [1.679111, 4.538904, 15.829129], [4.533111, 4.023096, 8.550908], [4.533111, 4.023096, 16.677587], [0.555713, 0.16863, 2.03167], [0.555713, 0.16863, 10.158349], [0.555713, 0.16863, 18.285028], [2.298287, 3.02263, 2.03167], [2.298287, 3.02263, 10.158349], [2.298287, 3.02263, 18.285028], [1.174889, 1.684904, 4.487568], [1.174889, 1.684904, 12.614247], [1.174889, 1.684904, 20.740926], [4.028889, 1.169096, 3.639111], [4.028889, 1.169096, 11.76579], [4.028889, 1.169096, 19.892469], [1.679111, 4.538904, 4.487568], [1.679111, 4.538904, 12.614247], [1.679111, 4.538904, 20.740926], [4.533111, 4.023096, 3.639111], [4.533111, 4.023096, 11.76579], [4.533111, 4.023096, 19.892469], [5.152287, 5.53937, 6.095009], [5.152287, 5.53937, 14.221688], [3.409713, 2.68537, 6.095009], [3.409713, 2.68537, 14.221688], [3.409713, 2.68537, 22.348367], [0.0, 0.0, 0.0], [0.0, 0.0, 8.126679], [0.0, 0.0, 16.253358], [2.854, 2.854, 8.126679], [2.854, 2.854, 16.253358], [0.0, 0.0, 4.063339], [0.0, 0.0, 12.190018], [0.0, 0.0, 20.316697], [2.854, 2.854, 4.063339], [2.854, 2.854, 12.190018], [2.854, 2.854, 20.316697], [2.910232, 5.482317, 2.03167], [2.910232, 5.482317, 10.158349], [2.910232, 5.482317, 18.285028], [5.651768, 2.628317, 2.03167], [5.651768, 2.628317, 10.158349], [5.651768, 2.628317, 18.285028], [2.797768, 0.225683, 6.095009], [2.797768, 0.225683, 14.221688], [0.056232, 3.079683, 6.095009], [0.056232, 3.079683, 14.221688], [0.056232, 3.079683, 22.348367], [1.217461, 1.633133, 24.166351], [1.217461, 1.633133, 32.384138], [1.217461, 1.633133, 40.601925], [4.071461, 1.220867, 24.639277], [4.071461, 1.220867, 32.857064], [4.071461, 1.220867, 41.074851], [4.071461, 1.220867, 0.236463], [1.636539, 4.487133, 24.166351], [1.636539, 4.487133, 32.384138], [1.636539, 4.487133, 40.601925], [4.490539, 4.074867, 24.639277], [4.490539, 4.074867, 32.857064], [4.490539, 4.074867, 41.074851], [4.490539, 4.074867, 0.236463], [0.335128, 0.040196, 26.457261], [0.335128, 0.040196, 34.675048], [0.335128, 0.040196, 42.892835], [2.518872, 2.894196, 26.457261], [2.518872, 2.894196, 34.675048], [2.518872, 2.894196, 42.892835], [1.217461, 1.633133, 28.74817], [1.217461, 1.633133, 36.965957], [1.217461, 1.633133, 45.183744], [4.071461, 1.220867, 28.275245], [4.071461, 1.220867, 36.493032], [4.071461, 1.220867, 44.710819], [1.636539, 4.487133, 28.74817], [1.636539, 4.487133, 36.965957], [1.636539, 4.487133, 45.183744], [4.490539, 4.074867, 28.275245], [4.490539, 4.074867, 36.493032], [4.490539, 4.074867, 44.710819], [5.372872, 5.667804, 22.348367], [5.372872, 5.667804, 30.566154], [5.372872, 5.667804, 38.783941], [5.372872, 5.667804, 47.001728], [3.189128, 2.813804, 30.566154], [3.189128, 2.813804, 38.783941], [3.189128, 2.813804, 47.001728], [0.0, 0.0, 24.402814], [0.0, 0.0, 32.620601], [0.0, 0.0, 40.838388], [2.854, 2.854, 24.402814], [2.854, 2.854, 32.620601], [2.854, 2.854, 40.838388], [2.854, 2.854, 0.0], [0.0, 0.0, 28.511707], [0.0, 0.0, 36.729494], [0.0, 0.0, 44.947281], [2.854, 2.854, 28.511707], [2.854, 2.854, 36.729494], [2.854, 2.854, 44.947281], [2.858887, 5.610926, 26.457261], [2.858887, 5.610926, 34.675048], [2.858887, 5.610926, 42.892835], [5.703113, 2.756926, 26.457261], [5.703113, 2.756926, 34.675048], [5.703113, 2.756926, 42.892835], [2.849113, 0.097074, 22.348367], [2.849113, 0.097074, 30.566154], [2.849113, 0.097074, 38.783941], [2.849113, 0.097074, 47.001728], [0.004887, 2.951074, 30.566154], [0.004887, 2.951074, 38.783941], [0.004887, 2.951074, 47.001728]]}, "structure_after_relaxing_A": {"symbols": ["O", "O", "O", "O", "O", "O", "O", "O", "O", "O", "O", "O", "O", "O", "O", "O", "O", "O", "O", "O", "O", "O", "O", "O", "O", "O", "O", "O", "O", "O", "O", "O", "O", "Sc", "Sc", "Sc", "Sc", "Sc", "Sc", "Sc", "Sc", "Sc", "Sc", "Sc", "La", "La", "La", "La", "La", "La", "La", "La", "La", "La", "La", "O", "O", "O", "O", "O", "O", "O", "O", "O", "O", "O", "O", "O", "O", "O", "O", "O", "O", "O", "O", "O", "O", "O", "O", "O", "O", "O", "O", "O", "O", "O", "O", "O", "O", "O", "O", "O", "O", "O", "Sn", "Sn", "Sn", "Sn", "Sn", "Sn", "Sn", "Sn", "Sn", "Sn", "Sn", "Sn", "Sn", "Pb", "Pb", "Pb", "Pb", "Pb", "Pb", "Pb", "Pb", "Pb", "Pb", "Pb", "Pb", "Pb"], "cell": [[5.708, 0.0, 0.0], [0.0, 5.708, 0.0], [0.0, 0.0, 49.056175]], "positions": [[1.174154, 1.717311, 48.869964], [1.174889, 1.684904, 7.70245], [1.171787, 1.686446, 15.826572], [4.028889, 1.169096, 8.550908], [4.019352, 1.162069, 16.670833], [1.724101, 4.557196, 48.879574], [1.679111, 4.538904, 7.70245], [1.677732, 4.539805, 15.831886], [4.533111, 4.023096, 8.550908], [4.530542, 4.025291, 16.683947], [0.496556, 0.150786, 2.045234], [0.555713, 0.16863, 10.158349], [0.54013, 0.166126, 18.281951], [2.349962, 2.978794, 2.044211], [2.298287, 3.02263, 10.158349], [2.319449, 3.01354, 18.281907], [1.164575, 1.697108, 4.471867], [1.174889, 1.684904, 12.614247], [1.069694, 1.773931, 20.632804], [4.017769, 1.163017, 3.666186], [4.028889, 1.169096, 11.76579], [4.024868, 1.182238, 19.877691], [1.692904, 4.551356, 4.462211], [1.679111, 4.538904, 12.614247], [1.644406, 4.516421, 20.632943], [4.54255, 4.011048, 3.671348], [4.533111, 4.023096, 11.76579], [4.527125, 4.02135, 19.9695], [5.154229, 5.537342, 6.101126], [5.152287, 5.53937, 14.221688], [3.406656, 2.684385, 6.100964], [3.409713, 2.68537, 14.221688], [3.318301, 2.863815, 22.400934], [0.015815, -0.036161, -0.0265], [0.0, 0.0, 8.126679], [-0.006801, 0.003768, 16.253649], [2.854, 2.854, 8.126679], [2.856349, 2.850109, 16.254126], [-0.01324, -0.002297, 4.069282], [0.0, 0.0, 12.190018], [0.00257, 0.016528, 20.305451], [2.867599, 2.856814, 4.084369], [2.854, 2.854, 12.190018], [2.828624, 2.819432, 20.313745], [2.871222, 5.511973, 2.043424], [2.910232, 5.482317, 10.158349], [2.897982, 5.471832, 18.286644], [5.658605, 2.624787, 2.048423], [5.651768, 2.628317, 10.158349], [5.655557, 2.640191, 18.30598], [2.798634, 0.224343, 6.097942], [2.797768, 0.225683, 14.221688], [0.054826, 3.079179, 6.09818], [0.056232, 3.079683, 14.221688], [0.032113, 3.069469, 22.288831], [1.184182, 1.672847, 24.071148], [1.217461, 1.633133, 32.384138], [1.220364, 1.630767, 40.591019], [4.100368, 1.256576, 24.748208], [4.071461, 1.220867, 32.857064], [4.080853, 1.228015, 41.072019], [4.082703, 1.275854, 0.442976], [1.562136, 4.419225, 24.041298], [1.636539, 4.487133, 32.384138], [1.635938, 4.48615, 40.588017], [4.49976, 4.074236, 24.684343], [4.490539, 4.074867, 32.857064], [4.486233, 4.080102, 41.069154], [4.437872, 4.095212, 0.460246], [0.370413, 0.0148, 26.454348], [0.335128, 0.040196, 34.675048], [0.345893, 0.044755, 42.887742], [2.498448, 2.885241, 26.453689], [2.518872, 2.894196, 34.675048], [2.511703, 2.908138, 42.881279], [1.241251, 1.611721, 28.780063], [1.217461, 1.633133, 36.965957], [1.245572, 1.628756, 45.171707], [4.084287, 1.234312, 28.256875], [4.071461, 1.220867, 36.493032], [4.125328, 1.279832, 44.650607], [1.620381, 4.472087, 28.770207], [1.636539, 4.487133, 36.965957], [1.639553, 4.486421, 45.181702], [4.46321, 4.105168, 28.252279], [4.490539, 4.074867, 36.493032], [4.446474, 4.122364, 44.659746], [5.331459, 5.583003, 22.3991], [5.371288, 5.671919, 30.564851], [5.372872, 5.667804, 38.783941], [5.420215, 5.848955, 46.967479], [3.194315, 2.815974, 30.564078], [3.189128, 2.813804, 38.783941], [3.177482, 2.975595, 47.003174], [-0.009795, 0.024416, 24.41353], [0.0, 0.0, 32.620601], [0.004434, -0.000993, 40.837025], [2.863148, 2.84935, 24.406084], [2.854, 2.854, 32.620601], [2.851652, 2.854197, 40.835936], [2.84443, 2.844067, -0.002839], [0.010175, 0.005071, 28.51105], [0.0, 0.0, 36.729494], [-0.006482, -0.014912, 44.937643], [2.846208, 2.857169, 28.509608], [2.854, 2.854, 36.729494], [2.868607, 2.845512, 44.929794], [2.899937, 5.633573, 26.495501], [2.858887, 5.610926, 34.675048], [2.872574, 5.602946, 42.885329], [5.673476, 2.796457, 26.451511], [5.703113, 2.756926, 34.675048], [5.688686, 2.744982, 42.881683], [2.804513, 0.04705, 22.265332], [2.846113, 0.09563, 30.573149], [2.849113, 0.097074, 38.783941], [2.810049, -0.109819, 46.987328], [0.011172, 2.947968, 30.577031], [0.004887, 2.951074, 38.783941], [0.048163, 2.693891, 46.983251]]}}, "run_times": ["r²SCAN relaxation of a strained layer in the DFT code, 4 runs (20 atoms): 29 to 76 s each on 16 vCPUs (AMD EPYC, Intel Xeon).", "r²SCAN bands and permittivity of a strained layer in the DFT code, 2 runs (20 atoms): 63 to 74 s each on 16 vCPUs (AMD EPYC).", "r²SCAN, HSE06, dielectric-dependent hybrid and spin–orbit levels of a strained layer in the DFT code, 2 runs (20 atoms): 181 to 205 s each on 16 vCPUs (AMD EPYC).", "r²SCAN relaxation of the superlattice (120 atoms): 245 s on 16 vCPUs (AMD EPYC)."]}